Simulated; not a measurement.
{"formula": "LaRhPt2Ga4", "space_group": "R-3m", "property": "orbital make-up of the electronic states", "method": {"name": "r²SCAN, with Löwdin's projections of the states", "program": "our DFT code", "known_error": "In our tests on 61 crystals, our DFT code and VASP agreed within 0.05 eV on a centre and 1 point on a share nine times in ten, but another choice of orbitals often changes a share by 10 to 60% of itself, and typically moves a centre by 0.1 eV, or by 0.3 for an early metal's d and 0.7 for a metal's p."}, "notes": ["Our DFT code projects the states on free atoms' orbitals, made orthogonal by Löwdin's method, and our own script averages over energy, so counts and shares are approximate.", "A shell's centre is the mean energy of the middle 80% of its filled states, over all its element's atoms, and its marks are the means around their 10% and 90% points. Its count includes its share of the bonds, so a formally empty shell has one too.", "Energies are from the Fermi level, and states are counted down to −12 eV, or −17 for La 5d, Ga 4s and Ga 4p. A shell may have gaps between its marks, so its centre is a mean and needn't be a level. Weight in a distant band can pull a mark far out, and the centre too.", "Densities of states are of both spins, and are converged to about 5%, except beside narrow peaks and in dips. Those at the Fermi level are averaged over about 0.1 eV, so beside a steep edge they take in its tail.", "The rest of the states lies in shells that aren't named, such as most elements' outer s, or in no orbital, as between the atoms. Most metals' empty p shells aren't projected on, so their neighbours' counts and shares take in part of that weight.", "The d shell of La is wide enough to take in part of the neighbours' states, so its weight in the filled states and at the Fermi level can be too high.", "The f shell of La is empty in the free atom, so its count is mixed in from other states, and its weight in the filled states and at the Fermi level depends much on the projection.", "These states are calculated without spin–orbit coupling, which would split Pt 5d."], "structure": {"cell": {"a": 4.259, "c": 27.167}, "sites": [["La", "3a", 0, 0, 0], ["Rh", "3b", 0, 0, 0.5], ["Pt", "6c", 0, 0, 0.2323], ["Ga", "6c", 0, 0, 0.1337], ["Ga", "6c", 0, 0, 0.4035]], "relaxed_in": "r²SCAN", "starting_structure": "a calculated one from the Alexandria database"}, "values": {"filled_shells": {"La 5d": {"electrons_per_atom": 2.1, "centre_eV": -2.27, "lower_mark_eV": -6.5, "upper_mark_eV": -0.4}, "La 4f": {"electrons_per_atom": 0.2, "centre_eV": -1.25, "lower_mark_eV": -4.4, "upper_mark_eV": -0.1}, "Rh 4d": {"electrons_per_atom": 8.4, "centre_eV": -2.86, "lower_mark_eV": -5.8, "upper_mark_eV": -1.3}, "Pt 5d": {"electrons_per_atom": 8.9, "centre_eV": -3.89, "lower_mark_eV": -5.9, "upper_mark_eV": -2.0}, "Ga 4s": {"electrons_per_atom": 1.1, "centre_eV": -7.1, "lower_mark_eV": -9.9, "upper_mark_eV": -2.3}, "Ga 4p": {"electrons_per_atom": 2.1, "centre_eV": -3.92, "lower_mark_eV": -8.4, "upper_mark_eV": -0.8}}, "states_at_the_fermi_level_per_eV_per_atom": 0.32, "mean_states_per_eV_per_atom_in_ranges_from_the_fermi_level": {"−1.5 to 0 eV": 0.43, "−0.3 to 0 eV": 0.44, "0 to 0.3 eV": 0.3, "0 to 1.5 eV": 0.42}, "shares_at_the_fermi_level_percent": {"Ga 4p": 31, "Pt 5d": 17, "La 5d": 16, "Rh 4d": 15, "Ga 4s": 8, "La 4f": 5, "the rest": 7}, "states_at_the_fermi_level_per_eV_per_atom_of_its_element": {"La 5d": 0.43, "La 4f": 0.12, "Rh 4d": 0.39, "Pt 5d": 0.22, "Ga 4s": 0.054, "Ga 4p": 0.2}}, "ground_state": {"method": "r²SCAN", "program": "our DFT code", "energy_above_hull_meV_per_atom": 106, "magnetic_order": "none"}, "notes_on_the_results": {"notes": ["Within 1.5 eV of the Fermi level the density of states, per eV and atom and averaged over about 0.1 eV, is highest (0.71) at the lower end of that range. Within 1.5 eV of the Fermi level it is lowest (0.28) at +0.25 eV."]}, "run_times": {"this_property": ["Our DFT code, r²SCAN single point with density of states (8 atoms, 10×10×10 k-mesh, 18×18×18 k-mesh for the density of states): 45 s on 16 vCPUs (Intel Xeon)."]}}